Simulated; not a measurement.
{"formula": "CaMoF5", "space_group": "C2/c", "property": "magnetic ordering temperature, exchange couplings and magnons", "method": {"name": "r²SCAN+U (U = 2.7 eV on Mo) fit to collinear orders' energies, with a classical Monte Carlo", "program": "The DFT code and UppASD 6.0.2", "known_error": "On oxides and fluorides with a U it was mostly too low, and came within a quarter of the measured ordering temperature for 7 of 9 in our first test but only 1 of 11 in a second, where it gave 0.1 to 2 times the measured one, and it was far too high for a ferromagnetic iodide."}, "notes": ["These values belong to the calculated collinear order, which may well not be the real one, and another order would have others.", "The couplings are from the energies of collinear orders, with the relaxed crystal held. 16 runs were made, in cells of up to 28 atoms. The k-meshes have 24 to 48 points.", "The model leaves out anisotropy, which can hold a collinear order against a small gain.", "The Curie–Weiss temperature is much rougher than an ordering temperature, and can have the wrong sign where couplings compete.", "A coupling's neighbours are the number of such pairs that an atom of its first site has, on average.", "With the same couplings, quantum spins S would have mean-field and Curie–Weiss temperatures (S + 1)/S times as large as these classical ones.", "With a U the couplings and magnons may still be too strong. Classical spins order too low, which can hide that in the temperature.", "The remaining notes are on the crystal's structure and ground state.", "The gap in r²SCAN+U may be too narrow, but a U on Mo or W can also open a gap in a crystal that is really a metal.", "r²SCAN+U can choose the wrong magnetic order, or give one to a crystal that really has none."], "caution": "Some of these results are doubtful; see the notes after them.", "structure": {"cell": {"a": 9.272, "b": 6.746, "c": 7.821, "beta": 114.61}, "sites": [["Ca", "4e", 0, 0.4625, 0.25], ["Mo", "4a", 0, 0, 0], ["F", "4e", 0, 0.1056, 0.25], ["F", "8f", 0.0108, 0.3035, 0.9684], ["F", "8f", 0.2399, 0.0263, 0.6253]], "relaxed_in": "r²SCAN+U (U = 2.7 eV on Mo)", "starting_structure": "a calculated one from the Alexandria database"}, "values": {"curie_temperature_K": null, "mean_field_temperature_K": null, "curie_weiss_temperature_K": -0.084, "model_keeps_the_order": false, "magnon_bandwidth_meV": null, "mean_spins_with_what_they_induce_μB": {"Mo": 3.0}, "chief_couplings": [{"pair": "Mo–Mo", "distance_Å": 3.91, "neighbours": 2, "J_meV": -0.08}, {"pair": "Mo–Mo", "distance_Å": 5.73, "neighbours": 4, "J_meV": 0.02}, {"pair": "Mo–Mo", "distance_Å": 5.75, "neighbours": 4, "J_meV": 0.02}, {"pair": "Mo–Mo", "distance_Å": 6.75, "neighbours": 2, "J_meV": 0.0}, {"pair": "Mo–Mo", "distance_Å": 7.8, "neighbours": 4, "J_meV": 0.0}, {"pair": "Mo–Mo", "distance_Å": 7.82, "neighbours": 2, "J_meV": -0.01}]}, "ground_state": {"method": "r²SCAN+U", "program": "dft", "energy_above_hull_meV_per_atom": 32, "magnetic_order": "ferromagnetic", "kind_of_order_is_decided_in_this_method": false}, "notes_on_the_results": {"notes": ["They are fitted to E = −Σ J e·e over pairs of unit vectors, so a positive J favours parallel spins. There are 7 couplings, out to 7.8 Å, which take in those of longer bonds. The fit misses the energies by 0.00 meV per spin, where those energies span 0.27 meV per spin. One of the orders lies 0.10 meV per spin below the calculated order.", "All of one atom's couplings add up to: Mo −0.02 meV.", "Cooled in UppASD, the model ends in a spiral with a period of about 9.7 Å, 0.11 meV per spin below this order. In that state the Mo–Mo pairs at 3.91 Å that are parallel in this order have a mean cosine of −0.81, and the Mo–Mo pairs at 5.73 Å that are parallel in this order have a mean cosine of 0.00.", "In a classical Monte Carlo (UppASD) the cooled state orders at 0.34 K, against 0.77 K in mean field. Since that state isn't the collinear order that was calculated, neither of its temperatures is given as a value.", "The remaining notes are on the crystal's structure and ground state.", "The magnetic order is undecided, since the lowest states are too close to rank with confidence.", "The gap depends on the order: in r²SCAN+U and on the same k-points, another state, with opposed spins and no net moment, has a gap that is 0.44 eV wider."]}, "run_times": {"this_property": ["r²SCAN+U single point, 2 runs (14 atoms, 48 k-points, spin-polarised): 18 to 23 s each on 4 vCPUs (AMD EPYC).", "r²SCAN+U single point, 14 runs (28 atoms, spin-polarised): from 10 s to 17 s (both of those: 24 k-points) on 16 vCPUs (AMD EPYC), summing to 2.9 min.", "UppASD, classical Heisenberg Monte Carlo temperature scan with the model's ground state (2 spins and 18 couplings per cell, supercells of some thousands of spins): 21 s on 16 vCPUs (AMD EPYC).", "Together these used 55 vCPU-minutes."]}}